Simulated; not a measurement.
{"formula": "MgZnSe2", "space_group": "R3m", "property": "point defect", "of": {"defect": "interstitial H"}, "method": {"name": "r²SCAN+rVV10 supercell at one k-point, searched from several starting structures in PBEsol, corrected for its size, and set against HSE06's band edges", "program": "VASP 6.6.1, with our DFT code for the band edges and the permittivity, and pydefect 0.10.1 for the correction", "known_error": "Hydrogen's levels were 0.07 eV from measured ones on average in eight semiconductors; formation energies were 0.5 eV off for Schottky and Frenkel pairs, nearly all in halides, and a like calculation of neutral oxygen vacancies was 0.8 eV off."}, "notes": ["Charges from +1 to −1 were calculated, in a supercell of 48 atoms whose images lie 10.8 Å apart. There, at one mean-value k-point, away from Γ, VASP relaxed twelve defect structures with PBEsol, and then, with r²SCAN+rVV10, the best at each charge that the defect held. A relaxation stops, often at its first step in the second functional, once it is predicted to gain under 4 meV more in the first or 8 meV in the second, and that gain is counted. One that runs out of steps may have up to 50 meV left. The size correction (after Kumagai and Oba) uses a static permittivity of 7.7 to 8.2 by axis.", "H₂ is taken as no richer than at 1000 K and 1 bar, and all else is at 0 K.", "Only its likeliest places were calculated, so a lower one may have been missed. Only the nearest neighbours are listed, so longer bonds may be left out. HSE06 often makes so wide a gap too narrow, by a few tenths of an eV or, in the widest, by over 2 eV, so levels may lie further from one edge or both than is given, and one just inside the true gap may be missed. The edges' error also passes into the formation energies of charged states, and of those with a shallow or localised carrier.", "The remaining notes are on the crystal's structure and ground state.", "The gap in r²SCAN+rVV10 is typically 20 to 30% too narrow, by our tests."], "caution": "The crystal's structure or ground state is in some doubt; see the notes after the results.", "values": {"host_band_gap_eV": 2.77, "stable_charges": [1, -1], "transition_levels": [{"charges": "+1/-1", "above_valence_band_eV": 1.66, "below_conduction_band_eV": 1.11}], "formation_energy_with_fermi_level_at_valence_band_top_eV": {"+1": 0.4, "-1": 3.72}, "formation_energy_with_fermi_level_in_mid_gap_eV": 1.78, "growth_for_these_energies": {"favours_the_defect": "most", "chemical_potentials_from_elements_at_0_K_eV": {"H": -0.71}, "in_equilibrium_with": ["H₂ gas at 1000 K and 1 bar"]}}, "structure": {"cell": {"a": 4.084, "c": 20.106}, "sites": [["Mg", "3a", 0, 0, 0], ["Zn", "3a", 0, 0, 0.5001], ["Se", "3a", 0, 0, 0.1279], ["Se", "3a", 0, 0, 0.6216]], "relaxed_in": "r²SCAN+rVV10", "starting_structure": "a calculated one from the Alexandria database"}, "ground_state": {"method": "r²SCAN+rVV10", "program": "our DFT code", "energy_above_hull_meV_per_atom": 32, "magnetic_order": "none"}, "notes_on_the_results": {"notes": ["Aligned by the mean electrostatic potential, HSE06's valence-band top lies 0.33 eV below r²SCAN+rVV10's, and its conduction-band bottom 0.21 eV above r²SCAN+rVV10's, whose gap is 2.22 eV with the supercell's settings. Unless it is said below, a deep level stays put while those edges move, so its depth changes by that edge's shift.", "The level (+1/−1) takes more than one electron at once (negative U), and there the charge 0 lies 0.45 eV higher with its electron self-trapped (and its self-interaction taken out).", "At a charge of +1, it has 1 Se at 1.49 Å, and one Zn atom has moved 0.7 Å away from it. At a charge of −1, it has 3 Mg at 1.99 to 2.03 Å.", "The following capture's numbers are only for information, and aren't settled, since one of its two states is never stable. At a charge of 0 the defect can capture a hole from the valence-band top, which frees 2.11 eV. The atoms then move, by 4.2 amu^½ Å in mass-weighted distance, and give 1.00 eV to phonons, so the emission peaks at 1.11 eV. Of that relaxation, 0.11 eV is the correction for the cell's size, mostly for the ions' polarisation beyond it. The motion and its forces are only those within the cell. By the forces that set off that motion, the phonons' mean energy is 128 meV, and so the Huang–Rhys factor is 7.8. That makes the band 0.84 eV wide at half its height in the cold, and 0.85 eV at 300 K. The two states' parabolas cross 0.31 eV up, which is the classical barrier to capture without light. Any error in HSE06's gap passes into these energies. This capture is at the level (+1/0), 2.11 eV above the valence-band top and 0.66 eV below the conduction-band bottom. That isn't among the levels above, since the state at a charge of 0 misses being stable by 0.45 eV where it comes nearest. In that state the electron traps itself. 37% of its orbital is on one Se, with 20% on one Zn and 13% on one H nearby. The Se's bond to H, of 1.49 Å, lengthens by 0.33 Å, its 2 bonds to Zn, of 2.56 Å, shorten by 0.10 Å, and its bond to Mg, of 2.64 Å, shortens by 0.09 Å. The Se moves 0.23 Å relative to those neighbours.", "With the Fermi level at the valence-band top, the formation energy is 2.51 eV at a charge of 0. By these runs that charge is never stable.", "The remaining notes are on the crystal's structure and ground state.", "Another structure of this formula, one from Alexandria in space group Pna2_1, lies 8 meV per atom below the crystal."]}, "run_times": {"this_property": ["Our DFT code, r²SCAN single point, 2 runs (4 atoms): 5 s (108 k-points) and 8 s (500 k-points) on 4 vCPUs (AMD EPYC).", "Our DFT code, r²SCAN single point with band energies, 2 runs (4 atoms, 108 k-points): 4 s (bands at 3 k-points) and 6 s (bands at 68 k-points) on 4 vCPUs (AMD EPYC).", "Our DFT code, HSE06 single point (4 atoms, 108 k-points): 12 s on 16 vCPUs (AMD EPYC).", "Our DFT code, r²SCAN single point with band energies (4 atoms, 196 k-points, bands at 4 k-points): 4 s on 4 vCPUs (AMD EPYC).", "Our DFT code, r²SCAN DFPT Γ-point phonons, permittivity and Born charges with their ground state (4 atoms, 196 k-points, further k-points of its own for the field's response): 30 s on 4 vCPUs (AMD EPYC).", "pydefect, finite-size charge corrections, 16 runs: 2 to 3 s each on 4 vCPUs, summing to 36 s.", "Its runs, timed or not, include those on the perfect crystal, and any on an element, but not those behind its hull of competing phases."]}}